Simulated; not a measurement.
{"formula": "Zn8Se7S", "space_group": "F-43m", "property": "core-level shift in X-ray photoemission", "of": {"line": "S 2p", "reference": "2H-TaS₂, in space group 194"}, "method": {"name": "r²SCAN without spin–orbit coupling, with a core electron taken out of one atom in a supercell of 64 atoms, and the valence electrons relaxed (ΔSCF). Our own script subtracts the reference crystal's result", "program": "VASP 6.6.1, with our DFT code and pydefect 0.10.1 for a charged supercell's images", "known_error": "In our tests on 31 lines of mostly covalent crystals with a gap and no oxygen or halogen, it missed the measured shifts by 0.3 eV on average, usually too high, and by about 0.9 in diamond, AlN and ZnS, while in ionic oxides most shifts were about 1 eV too high."}, "notes": ["The hole leaves the supercell charged. The screening part includes a correction of +0.29 eV for its periodic images, with the electrons' permittivity of 6.3 that our DFT code gives in r²SCAN.", "Counted from the valence band's top, as the known error's measurements of such crystals are too, a shift tells as much of that top as of the atom's charge. Counted from the Fermi level, as most spectra are, the line would lie higher by up to that top's real distance from the conduction band. The top is r²SCAN's, whose error differs between kinds of state, so a small shift between two crystals with unlike tops may be the functional's.", "A positive shift is a higher binding energy than the reference's. The initial-state part is from the level's depth in the ground state, and the screening part is positive where the hole is screened less well than in the reference. Satellites, vibrations and surfaces are left out.", "The level's depth is from the crystal's own cell, and the screening part from two runs of the supercell with the same settings, with the hole and without. There the hole's atom is a species of its own, and the others may have softer PAW files.", "The reference was calculated at its measured structure.", "The remaining notes are on the crystal's structure and ground state.", "The gap in r²SCAN is typically 20 to 30% too narrow, by our tests."], "values": {"binding_energy_from_the_valence_band_top_eV": 161.32, "binding_energy_shift_eV": 0.51, "initial_state_part_eV": -0.11, "screening_part_eV": 0.62, "counted_from": "the valence band's top", "reference_counted_from": "the Fermi level"}, "structure": {"cell": {"a": 11.264}, "sites": [["Zn", "16e", 0.1252, 0.1252, 0.1252], ["Zn", "16e", 0.6216, 0.6216, 0.6216], ["Se", "4a", 0, 0, 0], ["Se", "24g", 0.5006, 0.25, 0.25], ["S", "4b", 0.5, 0.5, 0.5]], "relaxed_in": "r²SCAN", "starting_structure": "an ordered model of a disordered alloy, made by putting other elements into a structure from the Materials Project or the Crystallography Open Database and relaxing it with the learned potential PET-OMat"}, "ground_state": {"method": "r²SCAN", "program": "our DFT code", "energy_above_hull_meV_per_atom": 5, "magnetic_order": "none"}, "run_times": {"this_property": ["Our DFT code, r²SCAN DFPT permittivity and Born charges with their ground state (16 atoms, 4×4×4 k-mesh, further k-points of its own for the field's response): 31 s on 16 vCPUs (AMD EPYC).", "pydefect, image-charge correction: 2 s on 4 vCPUs (AMD EPYC).", "Its runs, timed or not, include those on its reference."]}}